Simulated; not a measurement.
{"formula": "K2GeAs2", "space_group": "Ibam", "property": "large polarons", "method": {"name": "r²SCAN+rVV10, by Fröhlich's model and Feynman's solution of it, from the band masses, the Born charges and the vibrations at Γ, with the response to a field in r²SCAN", "program": "dft", "known_error": "In our tests on six simple semiconductors and halides, the electrons' coupling lay within 20% of the value that follows from measurements in five (listed by Devreese, arXiv:cond-mat/0004497) and was half of it in CuCl (whose measured phonon we took from memory), and holes, edges of d or f bands and compounds of Pb, Bi or Po weren't tested."}, "notes": ["Spin–orbit coupling is left out. Where an edge is made of the levels of As, other than s levels, it can change that carrier's mass severalfold, and the other values change with the mass.", "Masses are in electron masses, at the polar phonons' energy from each band edge, and α is the Fröhlich coupling. The model leaves out short-range forces, which can trap a carrier whatever its α.", "Here k is in the reciprocal vectors of the cell that is given."], "caution": "Some of these results are doubtful; see the notes after them.", "structure": {"cell": {"a": 6.957, "b": 13.291, "c": 6.528}, "sites": [["K", "8j", 0.1662, 0.3575, 0], ["Ge", "4a", 0, 0, 0.25], ["As", "8j", 0.1736, 0.1039, 0]], "relaxed_in": "r²SCAN+rVV10", "starting_structure": "a measured one from the Crystallography Open Database"}, "values": {"electron_frohlich_coupling": 1.83, "electron_polaron_binding_meV": 38, "electron_polaron_mass_m_e": 1.6, "hole_frohlich_coupling": 2.0, "hole_polaron_binding_meV": 41, "hole_polaron_mass_m_e": 1.7, "mean_longitudinal_polar_phonon_meV": 20}, "ground_state": {"method": "r²SCAN+rVV10", "program": "dft", "energy_above_hull_meV_per_atom": 0, "magnetic_order": "none"}, "notes_on_the_results": {"notes": ["ε∞ is 6.12 and ε₀ is 10.4, and 1/ε∞ − 1/ε₀, as a mean over directions, is 0.0651. The longitudinal polar modes that screen most lie between 11 and 33 meV. One mean stands for them only roughly.", "Electrons, at a point near k = (0, 1, 0.32): the conductivity mass is 1.1, and α uses ⟨√m⟩² = 1.1. Summed over the polar modes, α is 1.83, and with a mean phonon of 20 meV the length √(ħ/2mω) is 12.9 Å. The polaron is bound by 38.0 meV, and its mass is 1.6.", "Holes, at the zone-boundary point k = (0, 1, 0): the conductivity mass is 1.0, and α uses ⟨√m⟩² = 1.3. Summed over the polar modes, α is 2.00, and with a mean phonon of 20 meV the length √(ħ/2mω) is 12.0 Å. The polaron is bound by 41.3 meV, and its mass is 1.7. With the band's anisotropy, the coupling is taken to add to the polaron's mass as α = 2.57 would in a round band. By direction and band, the masses run from about 0.49 to 5.0 or more, so one mass stands for them only roughly.", "With so narrow a calculated gap, ε∞ and a light band's mass can be far off, and the polarons' values with them.", "The remaining notes are on the crystal's structure and ground state.", "At its size, the gap in r²SCAN+rVV10 is typically 20 to 40% too narrow, by our tests, and can be under half the real one."]}, "run_times": {"this_property": ["r²SCAN+rVV10 finite-difference Γ-point phonons with their ground state (10 atoms, 75 k-points): 56 s on 16 vCPUs (AMD EPYC).", "r²SCAN DFPT permittivity and Born charges with their ground state (10 atoms, 75 k-points, further k-points of its own for the field's response): 34 s on 4 vCPUs (Intel Xeon 6975P-C).", "r²SCAN+rVV10 single point with band energies, 2 runs (10 atoms, 32 k-points): 7 s (bands at 56 k-points) and 13 s (bands at 106 k-points) on 16 vCPUs (AMD EPYC).", "r²SCAN+rVV10 single point with band energies (10 atoms, 32 k-points, bands at 1 k-point): 8 s on 4 vCPUs (AMD EPYC).", "Together these used 23 vCPU-minutes."]}}